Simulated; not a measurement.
{"formula": "Ti4Mo2Si3C3", "space_group": "C2/c", "property": "electric field gradients and quadrupole couplings", "method": {"name": "r²SCAN", "program": "dft", "known_error": "In our tests on 74 crystals, 83 quadrupole couplings of various elements lay typically 10% from the measured ones, and within 25% four times in five, though small ones can be far off."}, "notes": ["The gradients are for atoms at rest. Vzz is the tensor's principal value of largest size. A coupling is the size of eQVzz/h, for the isotope's tabulated quadrupole moment Q (Stone, IAEA, INDC(NDS)-0833, 2021). A site's number counts its element's sites in the structure's order."], "structure": {"cell": {"a": 9.102, "b": 5.271, "c": 13.102, "beta": 103.47}, "sites": [["Ti", "8f", 0.1149, 0.0821, 0.0959], ["Ti", "8f", 0.2176, 0.0843, 0.4042], ["Mo", "8f", 0.0553, 0.4151, 0.9116], ["Si", "4e", 0, 0.8829, 0.25], ["Si", "8f", 0.1499, 0.4345, 0.2504], ["C", "4c", 0.25, 0.25, 0], ["C", "8f", 0.0856, 0.2432, 0.4999]], "relaxed_in": "r²SCAN", "starting_structure": "a calculated one from the Open Quantum Materials Database"}, "values": {"sites": {"Ti1": {"Vzz_1e21_V_per_m2": -0.83, "asymmetry": 0.74, "Vzz_axis": "at 88° to its shortest bond (to C)", "isotope": "49Ti", "quadrupole_coupling_size_MHz": 4.95, "highest_NQR_line_MHz": 0.999}, "Ti2": {"Vzz_1e21_V_per_m2": 0.81, "asymmetry": 0.77, "Vzz_axis": "at 68° to its shortest bond (to C)", "isotope": "49Ti", "quadrupole_coupling_size_MHz": 4.81, "highest_NQR_line_MHz": 0.966}, "Mo": {"Vzz_1e21_V_per_m2": -3.1, "asymmetry": 0.22, "isotope": "95Mo", "quadrupole_coupling_size_MHz": 1.65, "highest_NQR_line_MHz": 0.491}, "Si1": {"Vzz_1e21_V_per_m2": -7.26, "asymmetry": 0.16}, "Si2": {"Vzz_1e21_V_per_m2": -7.39, "asymmetry": 0.16}, "C1": {"Vzz_1e21_V_per_m2": -0.46, "asymmetry": 0.36}, "C2": {"Vzz_1e21_V_per_m2": 0.32, "asymmetry": 0.49}}}, "ground_state": {"method": "r²SCAN", "program": "dft", "energy_above_hull_meV_per_atom": 122, "magnetic_order": "none"}, "notes_on_the_results": {"notes": ["At Mo, Si1, Si2, C1 and C2, a coarser mesh of k-points may change the gradient by up to a quarter, or by 0.04 × 10²¹ V/m² where it is small."]}, "run_times": {"this_property": ["r²SCAN single point with electric field gradients, 2 runs (24 atoms): 20 s (297 k-points) and 57 s (676 k-points) on 16 vCPUs (Intel Xeon)."]}}